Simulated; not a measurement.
{"material": "amorphous Sn₇₅W₁₅In₁₀ oxide", "nominal_atomic_percent": {"In": 3.23, "O": 67.74, "Sn": 24.19, "W": 4.84}, "how_its_cells_were_made": "The learned potential PET-MAD-S 1.6 cooled 6 melts of about 101 atoms (starting temperature 3100 to 3800 K) at 69 to 84 K/ps, with its pressure corrected to DFT's, to 45% of their starting temperature, and then to 300 K in a few ps. VASP, in r²SCAN+rVV10 without spin, then relaxed each glass's atoms and volume at 0 K. Springs kept the hot anions from pairing. So fast a quench leaves more disorder than a real glass has, and the composition may really crystallise or unmix.", "cell": "Number 5 of 6. One cell's values scatter about the glass's.", "atoms_in_the_cell": {"In": 2, "O": 66, "Sn": 24, "W": 5}, "structure": {"method": "A learned potential's quench, last relaxed in r²SCAN+rVV10 by our DFT code.", "cubic_cell_side_angstrom": 10.774, "positions_angstrom": {"In": [[10.52, 3.79, 0.74], [5.14, 6.44, 9.99]], "O": [[9.89, 4.61, 9.67], [4.02, 0.54, 1.9], [6.33, 4.13, 6.09], [8.51, 3.17, 7.66], [5.18, 3.01, 8.72], [9.55, 0.39, 6.35], [0.06, 8.83, 7.88], [3.75, 5.21, 9.18], [10.54, 1.87, 8.32], [7.91, 7.26, 3.2], [3.59, 3.89, 1.05], [5.6, 10.53, 9.24], [1.62, 0.12, 7.49], [5.66, 1.51, 3.58], [6.88, 9.01, 6.86], [1.77, 10.55, 4.6], [5.79, 8.99, 1.46], [2.81, 6.68, 3.2], [1.22, 0.59, 1.9], [1.29, 5.32, 1.26], [3.12, 1.66, 9.18], [2.51, 9.06, 2.0], [5.41, 6.18, 3.1], [9.34, 8.7, 5.4], [6.68, 6.29, 0.55], [0.29, 5.72, 7.1], [6.31, 8.28, 9.59], [10.4, 1.42, 4.14], [6.8, 5.83, 8.65], [5.61, 7.28, 5.5], [7.39, 3.93, 10.25], [1.47, 2.62, 6.32], [5.51, 2.0, 0.51], [8.3, 10.04, 8.97], [10.0, 3.69, 5.6], [6.42, 3.69, 1.95], [4.63, 3.78, 4.11], [4.39, 9.39, 3.74], [0.01, 6.79, 3.38], [8.1, 4.44, 3.84], [10.58, 10.7, 10.3], [0.18, 7.97, 0.51], [4.48, 7.49, 8.04], [7.82, 1.52, 9.87], [3.78, 7.24, 0.61], [8.06, 1.84, 4.51], [4.16, 10.04, 7.34], [7.25, 0.41, 1.43], [6.71, 1.27, 7.09], [8.82, 2.69, 1.62], [1.95, 7.32, 9.14], [8.31, 6.41, 6.18], [7.18, 9.85, 4.25], [9.09, 5.81, 1.27], [9.18, 7.22, 8.93], [10.65, 3.93, 2.88], [4.36, 1.9, 6.15], [2.38, 9.81, 9.73], [3.54, 4.91, 6.27], [9.84, 9.67, 2.82], [2.27, 7.53, 6.5], [1.66, 4.13, 8.49], [8.5, 8.6, 0.46], [1.25, 2.59, 10.68], [1.79, 4.52, 4.32], [2.9, 1.95, 3.54]], "Sn": [[2.39, 5.89, 7.71], [6.75, 3.96, 8.1], [4.73, 1.19, 8.04], [0.69, 0.89, 5.9], [9.86, 7.33, 6.93], [2.99, 3.53, 9.98], [9.07, 10.57, 4.38], [9.54, 7.87, 2.09], [1.25, 0.9, 9.48], [7.47, 7.89, 5.12], [7.21, 5.52, 2.33], [2.99, 3.14, 5.21], [4.34, 7.84, 2.47], [4.5, 2.65, 2.26], [6.23, 2.24, 5.32], [5.85, 10.47, 2.82], [2.15, 8.98, 7.81], [2.11, 8.22, 0.17], [6.99, 9.85, 10.7], [10.52, 3.87, 7.83], [9.88, 8.96, 9.73], [8.31, 5.87, 10.11], [8.6, 1.07, 8.05], [5.07, 5.49, 5.08]], "W": [[1.35, 5.66, 3.01], [5.54, 8.91, 8.0], [7.27, 2.43, 0.59], [2.47, 0.02, 2.88], [9.42, 3.2, 4.04]]}}, "density": {"method": "The volume that VASP's r²SCAN+rVV10 gave after the learned potential's quench.", "known_error": "It was 4% from the measured density (root mean square) in 45 oxide glasses and dense films.", "g_per_cm3": 6.71}, "thermal_conductivity": {"method": "Calculated by the harmonic theory of Allen and Feldman, in r²SCAN+rVV10 without spin, by our plane-wave PAW DFT code. That relaxed the cell's atoms again at its volume, to 0.003 eV/Å, and found its force constants by perturbation theory, at 500 eV and Γ. They were interpolated to 4×4×4 wavevectors, with the long-ranged forces of the Born charges. A mode's diffusivity sums its couplings to the others by the heat flux, and we gave that sum's delta function a Gaussian's standard deviation of 1.1 meV, which is four spacings of the lower half of the modes. The modes have Bose–Einstein statistics, and the structure is frozen at every temperature. Anharmonicity, the long free paths of sound waves, any electrons' heat and a film's interfaces are left out.", "known_error": "It usually reads low, and it failed its check on films. For about 55 bulk oxide glasses at room temperature, it gave a median 0.8 of the measured value, and 0.65 to 1.1 for eight in ten. About a quarter of those were measured as diffusivities, which we multiplied by our own heat capacities. For 19 oxide and nitride films the median was 0.8 too, but that range was 0.5 to 1.6, and it predicted the changes between one laboratory's films no better than assuming none. In–Zn and In–Ga–Zn oxides read 0.45 to 0.75, and no oxide of Hf or Zr could be checked. Other temperatures are nearly unchecked, and the cold values can be much lower still, as Si₃N₄'s was at 100 K.", "at_300_k_w_per_m_k": 0.742, "along_x_y_and_z_at_300_k_w_per_m_k": [0.753, 0.774, 0.698], "by_temperature_w_per_m_k": {"100 K": 0.406, "150 K": 0.539, "200 K": 0.63, "250 K": 0.695, "300 K": 0.742, "400 K": 0.799, "500 K": 0.832, "600 K": 0.851}}, "dielectric_response": {"method": "Perturbation theory in r²SCAN+rVV10 by our DFT code, on a shifted 2×2×2 mesh, with the ions' part from the harmonic modes at Γ. One soft mode can dominate that part in a cell.", "known_error": "These weren't themselves checked against measurements. In 356 oxide cells both constants were a median 2% above those of a method in VASP, whose static constant erred by about 25% against measured oxides. That one was 1.6 to 1.8 times too high for five of nine films with much La or Zr, and only 0.4 to 0.6 of the four highest measured constants, those of Nb₂O₅, SrTa₂O₆, LaLuO₃ and a bismuth borate.", "electronic_dielectric_constant": 4.25, "static_dielectric_constant": 14.0, "mean_born_charges_e": {"In": 3.5, "O": -2.06, "Sn": 4.22, "W": 5.49}}, "run_times": ["r²SCAN+rVV10 relaxation, perturbation theory with a field and Allen–Feldman sums in our DFT code (97 atoms): 626 s on 16 vCPUs (AMD EPYC)."]}